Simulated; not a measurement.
{"formula": "CaAu8Sn2", "space_group": "Immm", "property": "plasma frequency and Fermi velocity", "method": {"name": "r²SCAN", "program": "The DFT code and BoltzTraP2 26.3.1", "known_error": "In our tests on 28 metals, its plasma frequencies missed the measured ones by 13% in the median and were mostly too high, most of all in the magnets Fe and FeSn, at 1.7 and 2.6 times the measured."}, "notes": ["BoltzTraP2 interpolated the bands from 6344 irreducible k-points. The sums over the Fermi surface are at 300 K, without spin–orbit coupling. The plasma frequency is Drude's, unscreened. All electrons are taken to have one mean free path λ, which isn't calculated. Correlations that make electrons heavier are left out."], "values": {"plasma_frequency_eV": 5.38, "rms_fermi_velocity_1e5_m_per_s": 8.66, "resistivity_times_mean_free_path_1e-16_ohm_m2": 15.4, "lowest_plasma_frequency_eV": 4.67, "highest_plasma_frequency_eV": 6.46, "resistivity_times_mean_free_path_along_best_axis_1e-16_ohm_m2": 11.2, "resistivity_times_mean_free_path_along_worst_axis_1e-16_ohm_m2": 19.3}, "structure": {"cell": {"a": 4.525, "b": 5.605, "c": 18.184}, "sites": [["Ca", "2a", 0, 0, 0], ["Au", "4i", 0, 0, 0.1782], ["Au", "4j", 0.5, 0, 0.4235], ["Au", "8l", 0, 0.2593, 0.4004], ["Sn", "4j", 0.5, 0, 0.2687]], "relaxed_in": "r²SCAN", "starting_structure": "a calculated one from the Alexandria database"}, "ground_state": {"method": "r²SCAN", "program": "dft", "energy_above_hull_meV_per_atom": 59, "magnetic_order": "none"}, "notes_on_the_results": {"notes": ["The plasma frequency is 6.46 eV along a, 4.83 along c and 4.67 along b, with a root mean square of 5.38. On their own k-mesh, these sums have 0.31 states per eV and atom at the Fermi level.", "The resistivity times λ is 11.2 × 10⁻¹⁶ Ω m² along a, 18.4 along c and 19.3 along b, with a harmonic mean of 15.4.", "The remaining notes are on the crystal's structure and ground state.", "The crystal's relaxation began in space group C2/m with 11 atoms in the primitive cell, and ended within 0.03 Å of the higher symmetry of space group Immm."]}, "run_times": {"this_property": ["r²SCAN single point with band energies, 17 runs (11 atoms, 224 k-points): from 12 s (bands at 94 k-points) to 86 s (bands at 906 k-points) on 16 vCPUs, summing to 11 min.", "BoltzTraP2, band interpolation and Boltzmann transport, 4 runs (11 atoms, 6 bands): from 6 s (94 irreducible k-points) to 25 s (2,014 irreducible k-points) on 4 vCPUs (AMD EPYC), summing to 47 s.", "BoltzTraP2, band interpolation and Boltzmann transport (11 atoms, 6 bands, 6,344 irreducible k-points): 2.0 min on 32 vCPUs (AMD EPYC).", "Together these used 4.0 vCPU-hours."]}}